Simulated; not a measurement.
{"formula": "Ca5Ga2Sb6", "space_group": "Pbam", "property": "point defect", "of": {"defect": "N on Sb's site", "site": ["Sb", "4g", 0.1624, 0.8219, 0]}, "method": {"name": "r²SCAN+rVV10 supercell at one k-point, searched from several starting structures in PBEsol, corrected for its size, and set against HSE06's band edges", "program": "VASP 6.6.1, with our DFT code for the band edges and the permittivity, and pydefect 0.10.1 for the correction"}, "notes": ["N₂ is taken as no richer than at 1000 K and 1 bar, and all else is at 0 K.", "The remaining notes are on the crystal's structure and ground state.", "The ground state's band edges weren't searched for again with spin–orbit coupling, so its gap with that may be too wide. The ground state's two gaps alone don't show whether spin–orbit coupling has inverted the bands."], "caution": "Some of these results are doubtful; see the notes after them.", "structure": {"cell": {"a": 12.056, "b": 13.959, "c": 4.439}, "sites": [["Ca", "2a", 0, 0, 0], ["Ca", "4g", 0.0914, 0.2475, 0], ["Ca", "4g", 0.1726, 0.516, 0], ["Ga", "4h", 0.1704, 0.7113, 0.5], ["Sb", "4g", 0.1624, 0.8219, 0], ["Sb", "4h", 0.0242, 0.4002, 0.5], ["Sb", "4h", 0.1553, 0.0922, 0.5]], "relaxed_in": "r²SCAN+rVV10", "starting_structure": "a calculated one from the Materials Project"}, "values": {"host_band_gap_eV": 0.37, "stable_charges": [0], "transition_levels": [], "formation_energy_with_fermi_level_at_valence_band_top_eV": {"0": 2.44, "-2": 3.6}, "formation_energy_with_fermi_level_in_mid_gap_eV": 2.44, "growth_for_these_energies": {"favours_the_defect": "most", "chemical_potentials_from_elements_at_0_K_eV": {"N": -1.03, "Sb": -0.11}, "in_equilibrium_with": ["N₂ gas at 1000 K and 1 bar", "solid Ca₁₁GaSb₉ from the Materials Project", "solid GaN from the Materials Project"]}}, "ground_state": {"method": "r²SCAN+rVV10", "program": "our DFT code", "energy_above_hull_meV_per_atom": 0, "magnetic_order": "none"}, "notes_on_the_results": {"notes": ["Charges from +2 to −2 were calculated, in a supercell of 78 atoms whose images lie 12.1 Å apart. There, at one mean-value k-point, away from Γ, VASP relaxed 17 defect structures with PBEsol, and then, with r²SCAN+rVV10, the best at each charge that the defect held. A relaxation stops, often at its first step in the second functional, once it is predicted to gain under 4 meV more in the first or 8 meV in the second, and that gain is counted. One that runs out of steps may have up to 50 meV left. The size correction (after Kumagai and Oba) uses a static permittivity of 17 to 21 by axis, from our DFT code's perturbation theory with r²SCAN. That functional gives this crystal a direct gap of only 0.14 eV, so the permittivity is a rough one, from a coarse k-mesh that avoids the points of high symmetry. Of three sites it is on the one that is lowest at a charge of 0, by 0.07 and 0.22 eV in PBEsol. Its other charges were started only there, and on another site its levels may differ.", "Aligned by the mean electrostatic potential, HSE06's valence-band top lies 0.13 eV below r²SCAN+rVV10's, and its conduction-band bottom 0.14 eV above r²SCAN+rVV10's, whose gap is 0.09 eV with the supercell's settings. These values leave out spin–orbit coupling, which narrows the ground state's gap by 0.04 eV. Unless it is said below, a deep level stays put while those edges move, so its depth changes by that edge's shift.", "The defect is neutral at every Fermi level, with no level in the gap. No negative state was found to be stable in the gap (though the crossing (0/−2) lies only 0.22 eV inside the conduction band).", "At a charge of 0, it has 2 Ga at 2.02 Å and 3 Ca at 2.44 to 2.81 Å, where Sb had 2 Ga at 2.71 Å and 3 Ca at 3.14 to 3.21 Å, and lies 0.6 Å off the site, and one Ca atom has moved 1.1 Å towards the defect's site.", "At a charge of −2, where it isn't stable, the last carriers may be the band's own, which only so small a cell holds near the defect. An electron that might trap itself beside it wasn't sought. Only the nearest neighbours are listed, so longer bonds may be left out.", "The remaining notes are on the crystal's structure and ground state.", "In r²SCAN+rVV10, a gap as narrow as this crystal's is often half the real one, or less."], "on_the_method": {"known_error": "This sort of defect wasn't checked systematically, but donors' levels deeper than 0.1 eV were 0.4 eV from measured ones on average, and anion vacancies' 0.6 eV; formation energies were 0.5 eV off for Schottky and Frenkel pairs, nearly all in halides, and a like calculation of neutral oxygen vacancies was 0.8 eV off."}}, "run_times": {"this_property": ["Our DFT code, r²SCAN single point (26 atoms, 12 k-points): 32 s on 4 vCPUs (AMD EPYC).", "Our DFT code, r²SCAN single point (26 atoms, 81 k-points): 24 s on 16 vCPUs (AMD EPYC).", "Our DFT code, r²SCAN single point with band energies, 4 runs (26 atoms, 40 k-points): from 21 s (bands at 7 k-points) to 43 s (bands at 71 k-points) on 16 vCPUs (AMD EPYC), summing to 1.8 min.", "Our DFT code, HSE06 single point with band energies, 3 runs (26 atoms, 12 k-points): from 6.2 min (bands at 3 k-points) to 8.9 min (bands at 6 k-points) on 32 vCPUs (AMD EPYC), summing to 22 min.", "Our DFT code, r²SCAN single point with band energies (26 atoms, 32 k-points, bands at 4 k-points): 18 s on 16 vCPUs (AMD EPYC).", "Our DFT code, r²SCAN DFPT permittivity and Born charges with their ground state (26 atoms, 12 k-points): 11 min on 16 vCPUs (AMD EPYC).", "Our DFT code, r²SCAN DFPT Γ-point phonons with their ground state (26 atoms, 12 k-points): 43 min on 16 vCPUs (AMD EPYC).", "pydefect, finite-size charge corrections, 14 runs: 2 to 3 s each on 4 vCPUs (AMD EPYC), summing to 32 s.", "Its runs, timed or not, include those on the perfect crystal, and any on an element, but not those behind its hull of competing phases."]}}